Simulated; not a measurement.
{"formula": "Tl2CO3", "space_group": "C2/m", "property": "relaxed structure and formation energy", "method": {"name": "r²SCAN+rVV10", "program": "our DFT code", "known_error": "On layered crystals in our tests, it missed measured formation enthalpies by 0.08 eV per atom and volumes by 1.9% on average. Its competing phases and elements may have used any of our builds. Put on one zero, their energies agreed within 0.13 meV per atom in nine of ten, but about one magnetic run in fifty ended in another state."}, "notes": ["A learned potential took the relaxation's first steps, and DFT finished it. No distortion of lower symmetry was looked for, except any that an order of spins or orbitals brings, so the crystal may be unstable against one.", "The values with spin–orbit coupling rest on a further run, with no atom moved. All the others leave it out. In our tests on six compounds, our DFT code and VASP differed by 0.01 eV per atom on average in the coupling's effect on the formation energy.", "The hull is built from a list of measured and predicted phases of these elements, in the same method. Most of those were relaxed by a learned potential and then loosely by DFT, which in a few left the potential's cell as it was.", "Without spin–orbit coupling, which lowers free atoms of Tl, Pb, Bi and Po, the cohesive energy is too high.", "A label such as Tl1 counts that element's sites, in the structure's order.", "The formation energy is relative to hcp Tl, graphite and O₂ molecules.", "Our list of phases has no other structure of this formula, so none was compared.", "The gap in r²SCAN+rVV10 is typically 20 to 30% too narrow, by our tests.", "With spin–orbit coupling a gap in r²SCAN+rVV10 is usually too narrow, so it needn't be nearer the real one than the gap without."], "values": {"formation_energy_eV_per_atom": -1.243, "energy_above_hull_meV_per_atom": 0, "cohesive_energy_eV_per_atom": 4.74, "band_gap_eV": 3.03, "gap_is_direct": false, "least_direct_gap_eV": 3.39, "density_g_per_cm3": 7.6, "volume_Å3_per_atom": 17.07, "magnetic_order": "none", "formation_energy_with_spin_orbit_eV_per_atom": -1.188, "band_gap_with_spin_orbit_eV": 2.9, "least_direct_gap_with_spin_orbit_eV": 3.22, "dimensions_of_bonding": 2, "is_polar": false, "nearest_neighbours_Å": {"C–O": 1.28, "Tl–O": 2.66}, "neighbours": {"Tl1": "5 O (2 at 2.66, 1 at 2.69 and 2 at 2.81 Å) [2 more O at 3.26 Å]", "Tl2": "5 O (4 at 2.66 and 1 at 3.14 Å) [1 more O at 3.27 Å]", "C": "3 O (1 at 1.28 and 2 at 1.30 Å)", "O1": "1 C at 1.28 Å and 4 Tl (1 at 2.69, 2 at 2.81 and 1 at 3.14 Å)", "O2": "1 C at 1.30 Å and 3 Tl at 2.66 Å"}, "shortest_distances_of_other_pairs_Å": {"Tl–C": 3.07, "Tl–Tl": 3.47}, "lowest_mixture_of_other_formulas": [{"formula": "TlCO3", "space_group": "R-3", "share_of_atoms": 0.417, "formation_energy_eV_per_atom": -1.244, "structure_is_by_analogy": true}, {"formula": "Tl2C2O4", "space_group": "P2_1/c", "share_of_atoms": 0.333, "formation_energy_eV_per_atom": -1.152, "structure_is_from": "the Materials Project"}, {"formula": "Tl2O", "space_group": "R-3m", "share_of_atoms": 0.25, "formation_energy_eV_per_atom": -0.68, "structure_is_from": "the Materials Project"}], "energy_above_that_mixture_meV_per_atom": -170}, "measured": ["Measured: density 7.11 g/cm³ (monoclinic, 298 K).", "Measured: density 7.1 g/cm³.", "Measured: formation enthalpy -700 kJ/mol, or -1.209 eV/atom (298 K).", "Measured: formation enthalpy -699 kJ/mol (monoclinic, 298 K)."], "structure": {"cell": {"a": 12.233, "b": 5.34, "c": 7.462, "beta": 122.83}, "sites": [["Tl", "4i", 0.0825, 0, 0.3056], ["Tl", "4i", 0.3652, 0, 0.2401], ["C", "4i", 0.3386, 0, 0.8064], ["O", "4i", 0.3333, 0, 0.6302], ["O", "8j", 0.1582, 0.2906, 0.103]], "relaxed_in": "r²SCAN+rVV10", "before_relaxation": {"source": "a calculated one from the Materials Project", "space_group": "C2/m", "cell": {"a": 12.448, "b": 5.404, "c": 7.559, "beta": 122.32}, "sites": [["Tl", "4i", 0.0883, 0, 0.3047], ["Tl", "4i", 0.3662, 0, 0.2343], ["C", "4i", 0.3335, 0, 0.8021], ["O", "4i", 0.3297, 0, 0.6289], ["O", "8j", 0.1638, 0.2921, 0.1082]]}}, "notes_on_the_results": {"notes": ["Through its 5 O, Tl1 shares a face with 1 Tl, edges with 2 Tl and 2 C, and corners with 6 Tl (Tl–O–Tl 87 to 155°) and 1 C. Through its 5 O, Tl2 shares a face with 1 Tl, edges with 2 Tl and 1 C, and corners with 4 Tl (Tl–O–Tl 87 to 155°) and 3 C. Through its 3 O, C shares edges with 3 Tl, and corners with 4 Tl.", "The strongest bonds, judged by their lengths, form layers, and the shortest contact between those is Tl–O at 3.26 Å.", "The relaxed crystal is itself among the listed phases, one from the Materials Project, and the Materials Project or the COD lists a sample in its space group.", "No moments survive from a start with parallel spins.", "The band gap is indirect, from a point near k = (0.55, 0.37, −0.54) to a point near k = (1, 0.22, 0). The least direct gap lies at a point near k = (0.71, 0.37, −0.54). Here k is in the reciprocal axes of the conventional cell."]}, "run_times": {"relaxation_and_ground_state": ["Our DFT code, r²SCAN+rVV10 single point, 2 runs (12 atoms): 8 s (36 k-points) and 10 s (45 k-points, spin-polarised) on 4 vCPUs (AMD EPYC).", "Our DFT code, r²SCAN+rVV10 relaxation, 2 runs (12 atoms): 8 s (192 k-points, 2 steps) and 13 s (45 k-points, 11 steps) on 16 vCPUs (AMD EPYC).", "Our DFT code, r²SCAN+rVV10 single point with band energies (12 atoms, 45 k-points, bands at 79 k-points): 7 s on 16 vCPUs (AMD EPYC).", "Our DFT code, r²SCAN+rVV10 single point with band energies, 2 runs (12 atoms, 45 k-points): 10 s (bands at 38 k-points) and 10 s (bands at 15 k-points) on 4 vCPUs (AMD EPYC).", "Our DFT code, r²SCAN+rVV10+SOC single point with band energies, 2 runs (12 atoms, 36 k-points): 9 s (bands at 14 k-points) and 10 s (with a search for the band edges over many further k-points) on 16 vCPUs (AMD EPYC).", "Together these used 15 vCPU-minutes."]}}